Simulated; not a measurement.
{"formula": "NiAuGe2", "space_group": "P-3m1", "property": "relaxed structure and formation energy", "method": {"name": "r²SCAN", "program": "dft", "known_error": "On alloys and other crystals with few anions or none in our tests, it missed measured formation enthalpies by 0.05 eV per atom and volumes by 1.5% on average. Its competing phases and elements may have used any of our builds. Put on one zero, their energies agreed within 0.13 meV per atom in nine of ten, but about one magnetic run in fifty ended in another state."}, "notes": ["A learned potential took the relaxation's first steps, and DFT finished it. No distortion of lower symmetry was looked for, except any that an order of spins or orbitals brings, so the crystal may be unstable against one.", "The values with spin–orbit coupling rest on a further run, with no atom moved. All the others leave it out.", "The hull is built from a list of measured and predicted phases of these elements, in the same method. Most of those were relaxed by a learned potential and then loosely by DFT, which in a few left the potential's cell as it was.", "In our tests the cohesive energies of 22 transition metals missed by 0.4 eV per atom on average, and a compound carries its elements' errors in proportion.", "The states at the Fermi level are averaged over about 0.1 eV.", "The formation energy is relative to ferromagnetic fcc Ni, fcc Au and diamond Ge.", "Our list of phases has no other structure of this formula, so none was compared."], "values": {"formation_energy_eV_per_atom": -0.089, "energy_above_hull_meV_per_atom": 42, "cohesive_energy_eV_per_atom": 4.05, "band_gap_eV": 0.0, "states_at_fermi_level_per_eV_per_atom": 0.41, "unenhanced_sommerfeld_coefficient_mJ_per_K2_per_mol_of_atoms": 0.97, "density_g_per_cm3": 10.28, "volume_Å3_per_atom": 16.2, "magnetic_order": "none", "formation_energy_with_spin_orbit_eV_per_atom": -0.099, "band_gap_with_spin_orbit_eV": 0.0, "states_at_fermi_level_with_spin_orbit_per_eV_per_atom": 0.41, "dimensions_of_bonding": 3, "is_polar": false, "nearest_neighbours_Å": {"Ni–Ge": 2.41, "Ni–Au": 2.61}, "neighbours": {"Ni": "6 Ge at 2.41 Å and 2 Au at 2.61 Å", "Au": "2 Ni at 2.61 Å and 6 Ge at 2.71 Å", "Ge": "3 Ni at 2.41 Å and 3 Au at 2.71 Å"}, "shortest_distances_of_other_pairs_Å": {"Ge–Ge": 2.98, "Ni–Ni": 3.79, "Au–Au": 3.79}, "lowest_mixture_of_other_formulas": [{"formula": "NiGe", "space_group": "Pnma", "share_of_atoms": 0.5, "formation_energy_eV_per_atom": -0.263, "structure_is_from": "the Materials Project"}, {"formula": "Au", "share_of_atoms": 0.25}, {"formula": "Ge", "share_of_atoms": 0.25}], "energy_above_that_mixture_meV_per_atom": 42}, "structure": {"cell": {"a": 3.788, "c": 5.214}, "sites": [["Ni", "1a", 0, 0, 0], ["Au", "1b", 0, 0, 0.5], ["Ge", "2d", "1/3", "2/3", 0.1943]], "relaxed_in": "r²SCAN", "before_relaxation": {"source": "a calculated one, made by putting other elements into a structure from the Materials Project or the Crystallography Open Database and relaxing it with the learned potential PET-OMat", "space_group": "P-3m1", "cell": {"a": 3.849, "c": 5.22}, "sites": [["Ni", "1a", 0, 0, 0], ["Au", "1b", 0, 0, 0.5], ["Ge", "2d", "1/3", "2/3", 0.1957]]}}, "notes_on_the_results": {"notes": ["The relaxed crystal is itself among the listed phases, one built by analogy with a form of NiAuSn₂.", "No lower state came from starting with parallel or opposed spins."]}, "run_times": {"relaxation_and_ground_state": ["The learned potential PET-OMat, first guess at the structure, which DFT may not use (4 atoms): 9 s on 4 vCPUs (AMD EPYC).", "r²SCAN single point, 10 runs: from 4 s (4 atoms, 144 k-points, spin-polarised) to 33 s (8 atoms, 350 k-points, spin-polarised, light settings) on 4 vCPUs, summing to 1.8 min.", "r²SCAN relaxation, 2 runs (4 atoms, 5 steps): 9 s (700 k-points) and 66 s (3,900 k-points) on 4 vCPUs.", "r²SCAN single point with band energies (4 atoms, 864 k-points, bands at 406 k-points): 7 s on 4 vCPUs (AMD EPYC 9R45).", "r²SCAN single point with density of states (4 atoms, 2,304 k-points): 19 s on 4 vCPUs (Intel Xeon Platinum 8488C).", "r²SCAN+SOC single point with density of states (4 atoms, 2,304 k-points): 23 s on 4 vCPUs (AMD EPYC 9R45).", "Together these used 16 vCPU-minutes."]}}